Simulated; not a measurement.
{"property": "migration barrier of a dopant or an impurity", "host": "W", "host_structure": "bcc", "guest": "Mo", "defect": "Mo on a site of W, paired with a vacancy of W", "definition": "The highest point of the lowest path that was found on which the guest can travel without end in at least one direction, counted from the defect's lowest form (a form is a relaxed local minimum). As for diffusion in equilibrium, the path needn't pass through that form, though a guest that starts there has to get out of it first. Only paths on which the vacancy stays within 4.5 Å of the guest's site count, so the path has any way that the vacancy needs round the guest as well as their exchange. It leaves out the energy to form the vacancy.", "method": "Plane-wave PAW DFT in our DFT code, on the host's r²SCAN lattice, with the supercell fixed and all atoms free. Forms were relaxed from many starts and joined by climbing-image elastic bands, in r²SCAN at 420 eV, in 128 sites with 2×2×2 k-points. In all it took 11 relaxations and 12 bands in r²SCAN. r²SCAN's barrier is from single points on the deciding structures, at 520 eV with 4×4×4 k-points. It has no spin polarisation. There is no zero-point, thermal, spin–orbit or added dispersion term.", "known_errors": "r²SCAN missed 10 measured activation energies of solutes in Cu and Al by 0.23 eV on average (at worst 0.56 too low). No other host was checked. The search can miss a lower form or path. A second one, with other random starts and twice the effort, moved 3 of 97 barriers by over 0.1 eV. VASP, on the same structures, came within 0.02 eV of 18 r²SCAN barriers of closed-shell defects in hosts with a gap, on average, and 0.11 at worst.", "migration_barrier_eV": {"r2SCAN": 1.92}, "r2SCAN_barrier_is_for_travel": "in all three dimensions", "highest_hop_in_which_the_guest_moves": {"top_over_the_lowest_form_eV": {"r2SCAN": 1.69}, "top_over_its_own_lower_end_in_r2SCAN_as_relaxed_eV": 1.44}, "diffusion_by_thermal_vacancies": {"about": "The activation energy is the formation energy, less the binding (positive if they attract), plus the migration barrier, all in r²SCAN.", "r2SCAN_vacancy_formation_eV": 3.67, "r2SCAN_binding_of_the_lowest_pair_eV": 0.02, "r2SCAN_activation_energy_eV": 5.57}, "directions": {"about": "These are r²SCAN's as relaxed, and those by extent count from form A. Directions and planes are in the conventional cell, and stand for their equivalents, which together may span more dimensions than one path does. All but the lowest had a lighter search, and so are upper bounds.", "r2SCAN_barriers_by_extent_of_travel_eV": {"in all three dimensions": 1.67}}, "path": {"about": "Structures and energies here are r²SCAN's as relaxed, before the final single points, and energies count from form A. A letter stands for all of a form's copies by symmetry, and a hop may be taken either way. Up to five of the lowest forms are listed, with those on the path. Other atoms than those named may lie well off their sites.", "forms": {"A": {"r2SCAN_energy_eV": 0.0, "is": "Mo on a site of W, with a site of W empty 2.7 Å from its own. Nearest to the guest are 7 W at 2.72 to 2.74 Å and 6 W at 3.15 to 3.18 Å."}, "B": {"r2SCAN_energy_eV": 0.04, "is": "Mo on a site of W, with a site of W empty 4.5 Å from its own. Nearest to the guest are 8 W at 2.74 Å and 6 W at 3.16 to 3.18 Å."}, "C": {"r2SCAN_energy_eV": 0.06, "is": "Mo on a site of W, with a site of W empty 3.2 Å from its own. Nearest to the guest are 8 W at 2.72 to 2.76 Å and 5 W at 3.16 to 3.20 Å."}}, "hops": [{"hop": 1, "between": ["A", "B"], "largest_moves": "W by 2.7 Å", "r2SCAN_energies_along_it_eV": [0.0, 0.58, 1.45, 1.67, 1.66, 1.29, 0.48, 0.04], "is_the_highest": true}, {"hop": 2, "between": ["A", "A"], "largest_moves": "Mo by 2.7 Å", "r2SCAN_energies_along_it_eV": [0.0, 0.65, 1.31, 1.43, 1.44, 1.17, 0.54, 0.0]}], "a_sequence_of_hops_that_repeats": [1, 1, 2], "at_the_highest_saddle": "Nearest to the guest are 7 W at 2.71 to 2.78 Å and 6 W at 3.15 to 3.20 Å."}, "r2SCAN_as_relaxed_by_sites_in_the_supercell_eV": {"128": 1.67}, "structures": {"about": "The cells are the host's r²SCAN ones. The atoms are those within 4.5 Å of the guest, in Å from it, as r²SCAN relaxed them. The saddle needn't lie beside the lowest form.", "space_group": "Im-3m (229)", "conventional_cell_ang": [[3.169, 0.0, 0.0], [0.0, 3.169, 0.0], [0.0, 0.0, 3.169]], "supercell_ang": [[0.0, 12.676, 0.0], [12.676, 0.0, 0.0], [0.0, 0.0, -12.676]], "lowest_form": ["Mo 0.00 0.00 0.00", "W -1.57 1.57 -1.57", "W 1.57 -1.57 -1.57", "W 1.57 1.57 1.57", "W -1.58 -1.58 1.58", "W -1.59 -1.59 -1.57", "W -1.59 1.57 1.59", "W 1.57 -1.59 1.59", "W 0.00 0.00 -3.15", "W 3.15 0.00 0.00", "W 0.00 3.15 0.00", "W -3.18 -0.01 0.01", "W -0.01 -3.18 0.01", "W -0.01 -0.01 3.18", "W 0.00 3.14 -3.14", "W 3.14 0.00 -3.14", "W 3.14 3.14 0.00", "W -3.18 -0.01 -3.16", "W -0.01 -3.18 -3.16", "W -3.18 3.16 0.01", "W -0.01 3.16 3.18", "W 3.16 -0.01 3.18", "W 3.16 -3.18 0.01", "W -3.18 -3.18 0.01", "W -3.18 -0.01 3.18", "W -0.01 -3.18 3.18"], "highest_saddle": ["Mo 0.00 0.00 0.00", "W -1.65 1.52 -1.52", "W 1.56 -1.60 -1.55", "W 1.56 1.55 1.60", "W -1.60 1.54 1.63", "W -1.60 -1.63 -1.54", "W 1.56 -1.61 1.61", "W -1.59 -1.61 1.61", "W 3.15 -0.03 0.03", "W -0.03 3.15 0.07", "W -0.03 -0.07 -3.15", "W -3.20 -0.04 0.04", "W -0.02 -3.20 0.04", "W -0.02 -0.04 3.20", "W 0.72 2.39 -2.39", "W 3.11 0.00 -3.11", "W 3.11 3.11 0.00", "W -3.19 -0.05 -3.13", "W -3.19 3.13 0.05", "W 3.15 -3.20 0.03", "W 3.15 -0.03 3.20", "W -0.02 3.13 3.22", "W -0.02 -3.22 -3.13"]}, "warnings_in_any_run_including_those_set_aside": {"cutoff_below_recommended": "The cutoff of 420 eV is below the recommended 500 eV."}, "run_times": ["a stretch of the search, which is many r²SCAN relaxations and elastic bands, in our DFT code, 3 runs (127 atoms): 1,159 to 6,582 s each on 32 vCPUs (AMD EPYC).", "r²SCAN single point, at the higher cutoff and on the finer mesh, in our DFT code, 6 runs (127 atoms): 310 to 375 s each on 16 vCPUs (AMD EPYC).", "r²SCAN single point, at the higher cutoff and on the finer mesh, in our DFT code, 6 runs (127 atoms): 488 to 624 s each on 32 vCPUs (AMD EPYC).", "r²SCAN relaxation and single point of a cell without the pair, in our DFT code, 3 runs (127 to 128 atoms): 449 to 518 s each on 16 vCPUs (AMD EPYC).", "r²SCAN relaxation and single point of a cell without the pair, in our DFT code, 3 runs (127 to 128 atoms): 430 to 635 s each on 32 vCPUs (AMD EPYC)."]}